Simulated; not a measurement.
{"formula": "Ca5P9", "space_group": "Fdd2", "property": "band gap", "method": {"name": "HSE06, without phonons or spin–orbit coupling", "program": "dft", "known_error": "In our tests HSE06 closed several narrow gaps, of up to 0.3 eV, and an optical one of 0.75 eV. A zero can also be false where the real crystal has a lower symmetry."}, "values": {"band_gap_eV": 0.0}, "structure": {"cell": {"a": 14.539, "b": 17.279, "c": 9.719}, "sites": [["Ca", "8a", 0, 0, 0], ["Ca", "16b", 0.0135, 0.1095, 0.3556], ["Ca", "16b", 0.0259, 0.189, 0.7769], ["P", "8a", 0, 0, 0.5754], ["P", "16b", 0.0325, 0.3291, 0.5943], ["P", "16b", 0.1072, 0.2391, 0.4848], ["P", "16b", 0.1107, 0.0383, 0.7106], ["P", "16b", 0.1156, 0.1748, 0.0525]], "relaxed_in": "r²SCAN", "starting_structure": "a guess, made by putting other elements into another crystal's structure, and relaxing or resizing it with learned potentials"}, "ground_state": {"method": "r²SCAN", "program": "dft", "energy_above_hull_meV_per_atom": 99, "band_gap_eV": 0.0, "magnetic_order": "none"}, "notes_on_the_results": {"notes": ["The remaining notes are on the crystal's structure and ground state.", "The ground state's Fermi level lies about 0.5 eV below a gap of about 0.5 eV, with 2 holes between them for every 28 atoms."]}, "run_times": {"this_property": ["HSE06 single point with band energies (28 atoms, 3×3×3 k-mesh, bands at 7 k-points): 58 s on 32 vCPUs (AMD EPYC)."]}}